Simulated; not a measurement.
{"title": "The residual resistivity of RhSi (MnP type) with Si on sites of Rh, 12.0 for each 100 of all its sites, which is 24% of its Rh sites", "composition, at.%": {"Si": 62.0, "Rh": 38.0}, "the perfect crystal": "RhSi (MnP type), Pnma (62)", "series": ["The residual resistivity of RhSi (MnP type) with Si on sites of Rh", "The residual resistivity of RhSi (MnP type) with defects, about 12 for each 100 of all the crystal's sites", "The residual resistivity of silicides with Si on sites of the other element, about 12 for each 100 of all the crystal's sites"], "method": "The Kubo–Greenwood formula, summed by our own script on the levels and velocities of plane-wave PAW DFT in VASP 6.6.1, in r²SCAN, PBEsol and LDA, all on structures that PBEsol relaxed at 400 eV on 2×2×2 k-points. Each method has one self-consistent run on each cell, on 8 other inequivalent k-points, at 400 eV, with a Gaussian smearing of 0.1 eV and the PBE PAW datasets Si and Rh. The runs have no spin, and no moments were tried. A periodic cell conducts perfectly by itself, so each one's conductivity, as a mean over directions, was summed with an added scattering rate η of 0.1 to 0.5 eV (a Lorentzian's half width), and fitted to 1/(ρ + aη) + cη. The result is the cells' mean ρ, and the extrapolation is our own. The atoms are at rest, so it leaves out phonons, as well as grain boundaries, surfaces, spin–orbit coupling and localisation beyond the cell.", "structures found by": "Three supercells of different shapes each had 100 Si and 100 Rh sites. In each, 24 random Rh atoms were replaced by Si. Each cell was shaken and relaxed on the learned potential PET-MAD, and PBEsol then relaxed its atoms and its cell. The disorder is frozen in, and wasn't annealed. We didn't calculate whether the crystal would hold so much, or would hold it in this form, so a real film may instead have other defects, clusters or a second phase.", "our tests": "We compared about 680 of our results with about 3 defects for each 100 sites, in PBEsol, with the dilute limit by another method and program, which they needn't match exactly. In hosts with ample carriers, about 530 defects with no spin gave a median of 0.99 times that limit, with four fifths between 0.78 and 1.22 times, and all between 0.3 and 2.5. Another 70 weak scatterers, whose limit is under 5 µΩ·cm, gave 0.8 to 2.3 times, and 34 that were run with spin 0.2 to 1.9. In semimetals and other hosts with few carriers, 46 gave 0.1 to 3.3 times. That leaves out the cases that we call unresolved and ten whose guests lay in another place, and no larger amount was compared. The functionals share these errors, so their spread is no bound on them.", "lab check": "This method narrowly passed its lab check on crystals. r²SCAN (or PBEsol, for three with moments) was off by a factor of 1.32 on average, where our limit for passing is 1.35, against the measured residual resistivities of 21 crystals with 2 to 26% of vacancies or solutes. It gave 0.6 to 1.3 times the measured value, but 3.5 times for one nitride whose perfect crystal is unstable. It put in the right order all ten pairs that differ only in amount, and whose measured values differ by over 20%. None had interstitials or exchanged atoms, and none was of NiAl, TiN, Ru, Mo, Rh or Ir.", "doubts": ["Some of these results are doubtful; see the notes after them."], "results": {"r²SCAN": {"the residual resistivity, in µΩ·cm": 286, "the same from each cell alone, µΩ·cm": [284, 272, 302], "the same from η of 0.2 to 0.6 eV, µΩ·cm": 283, "the same for the perfect crystal, which should give zero, µΩ·cm": 26.9, "states at the Fermi level, per eV and atom": 0.25, "the perfect crystal's states there": 0.26}, "PBEsol": {"the residual resistivity, in µΩ·cm": 269, "the same from each cell alone, µΩ·cm": [266, 255, 287], "the same from η of 0.2 to 0.6 eV, µΩ·cm": 267, "the same for the perfect crystal, which should give zero, µΩ·cm": 31.8, "states at the Fermi level, per eV and atom": 0.28, "the perfect crystal's states there": 0.28}, "LDA": {"the residual resistivity, in µΩ·cm": 268, "the same from each cell alone, µΩ·cm": [265, 253, 285], "the same from η of 0.2 to 0.6 eV, µΩ·cm": 265, "the same for the perfect crystal, which should give zero, µΩ·cm": 31.9, "states at the Fermi level, per eV and atom": 0.28, "the perfect crystal's states there": 0.29}}, "the methods' range, as % of their mean": 7, "the resistivity over the number of defects for each 100 of all the sites, µΩ·cm": {"r²SCAN": 24, "PBEsol": 22, "LDA": 22}, "each element's rough share of the states at the Fermi level within the atoms' spheres, in r²SCAN, %": {"Si": 27, "Rh": 73}, "the relaxed cells, in PBEsol": {"density, g/cm³": 6.65, "the perfect crystal's density, g/cm³": 8.05, "swelling over the perfect crystal with as many sites, % by volume (unsure by 0.5 points or more)": 4.4, "the largest principal strain of any cell against the perfect crystal, at equal volumes, % (unsure by up to 2 points)": 13.2, "rms move of the atoms from their sites, Å": 0.27, "shortest and typical distance from an atom of the first element to the nearest of the second, Å": {"Rh–Rh": [2.73, 2.83], "Rh–Si": [2.3, 2.36], "Si–Si": [2.32, 2.48]}}, "the first cell": {"vectors, Å": [[-5.423, 13.945, -0.08], [-10.879, -6.942, -5.935], [-5.416, -3.562, 11.914]], "atoms, Å": [["Si", -7.35, -2.72, -0.27], ["Si", -14.45, -4.32, 6.48], ["Si", -9.91, -2.74, -2.48], ["Si", -12.12, -4.39, 8.45], ["Si", -13.58, -6.38, 7.76], ["Si", -8.23, -0.98, -1.62], ["Si", -5.36, -0.92, -0.83], ["Si", -7.44, 0.75, -0.28], ["Si", -14.51, -0.78, 6.3], ["Si", -10.04, 1.11, -2.39], ["Si", -11.61, -0.53, 8.57], ["Si", -13.51, -2.33, 7.85], ["Si", -5.8, 2.42, -0.91], ["Si", -12.77, 0.96, 5.22], ["Si", -14.57, 2.68, 0.55], ["Si", -15.24, 0.86, 3.41], ["Si", -11.88, 2.72, 2.42], ["Si", -7.29, 4.52, -0.49], ["Si", -14.59, 2.62, 6.35], ["Si", -9.76, 4.46, -2.62], ["Si", -11.83, 2.78, 8.46], ["Si", -12.8, 4.33, 5.5], ["Si", -14.66, 6.09, 0.37], ["Si", -15.37, 4.33, 3.27], ["Si", -11.87, 6.17, 2.47], ["Si", -11.24, 6.25, 4.89], ["Si", -6.88, 7.86, -0.63], ["Si", -14.54, 6.09, 6.51], ["Si", -9.93, 7.76, -2.56], ["Si", -11.93, 6.08, 8.5], ["Si", -12.93, 8.0, 5.6], ["Si", -9.16, -4.4, 0.61], ["Si", -10.05, -6.19, 3.42], ["Si", -12.08, 9.54, 2.59], ["Si", -7.19, 11.25, -0.53], ["Si", -9.44, -4.42, 6.68], ["Si", -4.5, -2.72, -2.3], ["Si", -11.91, 9.39, 8.47], ["Si", -7.28, -2.61, 5.46], ["Si", -9.36, -0.89, 0.72], ["Si", -10.12, -2.63, 3.39], ["Si", -6.19, -1.0, 2.34], ["Si", -8.41, -0.83, 4.16], ["Si", -5.33, -0.87, 4.66], ["Si", -6.93, -2.82, 11.34], ["Si", -9.53, -0.59, 6.68], ["Si", -9.99, -2.64, 9.6], ["Si", -6.18, -0.99, 8.4], ["Si", -8.32, -2.38, 7.7], ["Si", -7.34, 0.87, 5.63], ["Si", -9.02, 2.59, 0.51], ["Si", -10.05, 1.08, 3.38], ["Si", -6.62, 2.63, 2.3], ["Si", -5.67, 2.75, 4.72], ["Si", -7.04, 0.76, 11.26], ["Si", -9.21, 3.01, 6.28], ["Si", -9.63, 0.53, 9.72], ["Si", -6.24, 2.79, 8.45], ["Si", -8.43, 1.37, 7.77], ["Si", -11.01, 1.3, 6.76], ["Si", -7.39, 4.61, 5.42], ["Si", -9.11, 6.39, 0.42], ["Si", -9.91, 4.55, 3.38], ["Si", -6.15, 5.78, 2.43], ["Si", -10.79, 4.38, 0.99], ["Si", -5.06, 5.76, 4.64], ["Si", -17.94, -2.78, 5.6], ["Si", -9.03, 6.31, 6.35], ["Si", -9.93, 4.2, 9.26], ["Si", -17.04, -0.97, 2.46], ["Si", -8.06, 5.77, 10.11], ["Si", -6.82, 7.8, 5.22], ["Si", -8.95, 9.37, 0.56], ["Si", -10.11, 7.86, 3.4], ["Si", -6.19, 9.63, 2.47], ["Si", -7.69, 7.68, 1.96], ["Si", -17.96, 0.83, 5.47], ["Si", -9.07, 9.26, 6.16], ["Si", -9.94, 7.79, 9.12], ["Si", -17.12, 2.72, 2.49], ["Si", -7.8, 7.94, 7.7], ["Si", -18.1, 4.28, -0.71], ["Si", -3.54, -0.89, 0.72], ["Si", -4.4, -2.8, 3.46], ["Si", -17.22, 5.96, -3.49], ["Si", -18.13, 4.09, 5.42], ["Si", -3.59, -0.96, 6.34], ["Si", -15.22, -9.79, 3.63], ["Si", -17.56, 6.03, 2.14], ["Si", -5.36, -2.92, 7.14], ["Si", -16.39, 5.87, 4.75], ["Si", -12.58, -6.14, -0.53], ["Si", -3.41, 2.55, 0.31], ["Si", -4.55, 1.01, 3.4], ["Si", -11.58, -4.28, -3.51], ["Si", -2.42, 0.92, 1.84], ["Si", -12.54, -6.24, 5.43], ["Si", -14.5, -4.27, 0.2], ["Si", -15.1, -6.12, 3.72], ["Si", -11.92, -4.41, 2.39], ["Si", -5.44, 0.92, 7.19], ["Si", -10.97, -4.4, 4.75], ["Si", -12.54, -2.73, -0.6], ["Si", -3.61, 6.06, 0.37], ["Si", -4.29, 4.04, 3.15], ["Si", -11.73, -0.87, -3.49], ["Si", -12.51, -2.42, 5.49], ["Si", -14.3, -0.91, 0.51], ["Si", -15.22, -2.64, 3.47], ["Si", -11.87, -0.84, 2.34], ["Si", -12.52, 0.85, -0.54], ["Si", -14.56, 2.53, -5.39], ["Si", -15.33, 0.75, -2.54], ["Si", -11.67, 2.69, -3.51], ["Si", -13.6, 2.55, -1.92], ["Si", -12.77, 4.42, -0.57], ["Si", -19.96, 2.42, 6.35], ["Si", -15.29, 4.44, -2.62], ["Si", -11.83, 6.12, -3.51], ["Si", -12.75, 7.68, -0.4], ["Si", -14.54, -8.09, 6.37], ["Si", -9.92, -6.19, -2.51], ["Si", -11.86, 9.31, -3.32], ["Si", -10.97, 9.47, -1.01], ["Rh", -10.66, -2.55, -4.85], ["Rh", -8.08, 2.58, -1.81], ["Rh", -16.12, -2.66, 7.17], ["Rh", -13.53, 0.94, 1.72], ["Rh", -13.67, 2.73, 4.02], ["Rh", -16.29, 0.87, 1.16], ["Rh", -10.95, 2.81, 4.7], ["Rh", -13.39, 0.92, 7.68], ["Rh", -8.17, 6.25, -1.81], ["Rh", -16.19, 0.86, 7.07], ["Rh", -5.38, 5.99, -1.25], ["Rh", -13.56, 4.49, 1.73], ["Rh", -13.68, 6.17, 4.23], ["Rh", -16.37, 4.35, 1.03], ["Rh", -13.56, 4.29, 7.74], ["Rh", -8.18, 9.45, -1.75], ["Rh", -16.27, 4.43, 6.97], ["Rh", -10.61, 6.05, 10.6], ["Rh", -13.65, 7.75, 1.83], ["Rh", -8.45, -4.36, 4.3], ["Rh", -10.95, -6.18, 1.19], ["Rh", -11.01, 9.65, 4.85], ["Rh", -13.7, 7.83, 7.87], ["Rh", -8.27, -4.39, 10.24], ["Rh", -11.13, -6.33, 7.44], ["Rh", -10.84, 9.31, 10.66], ["Rh", -8.14, -2.45, 2.02], ["Rh", -10.86, -2.68, 1.11], ["Rh", -8.01, -1.3, 9.93], ["Rh", -10.94, -2.53, 7.4], ["Rh", -16.22, -7.93, 4.72], ["Rh", -8.11, 0.62, 2.05], ["Rh", -8.07, 2.68, 4.17], ["Rh", -10.79, 1.0, 1.08], ["Rh", -8.09, 2.55, 9.95], ["Rh", -16.24, -4.37, 4.78], ["Rh", -8.14, 4.48, 1.78], ["Rh", -8.18, 6.35, 3.98], ["Rh", -8.06, 4.55, 7.79], ["Rh", -10.84, 4.73, 6.86], ["Rh", -16.33, -0.87, 4.71], ["Rh", -8.15, 9.28, 3.91], ["Rh", -10.93, 7.99, 1.06], ["Rh", -16.14, 2.62, -1.25], ["Rh", -19.02, 2.35, 3.93], ["Rh", -10.98, 7.64, 6.93], ["Rh", -16.34, 2.55, 4.73], ["Rh", -8.08, 11.18, 1.8], ["Rh", -2.79, -0.82, 4.04], ["Rh", -5.45, -2.97, 1.16], ["Rh", -16.38, 6.02, -1.25], ["Rh", -19.2, 4.17, 1.61], ["Rh", -13.48, -8.01, 4.1], ["Rh", -13.47, -4.55, -2.06], ["Rh", -5.45, 0.93, 1.11], ["Rh", -10.83, -4.44, -1.17], ["Rh", -13.81, -6.03, 1.73], ["Rh", -13.42, -4.33, 4.3], ["Rh", -13.41, -2.58, -4.31], ["Rh", -13.52, -0.94, -1.82], ["Rh", -5.3, 4.01, 0.86], ["Rh", -10.66, -0.86, -1.26], ["Rh", -13.58, -2.76, 1.77], ["Rh", -13.55, -0.89, 4.03], ["Rh", -16.26, -2.49, 0.82], ["Rh", -10.83, -0.75, 4.72], ["Rh", -13.48, 0.87, -4.06], ["Rh", -5.36, 7.73, 1.16], ["Rh", -10.82, 2.97, -1.11], ["Rh", -13.5, 4.26, -4.17], ["Rh", -13.62, 6.14, -1.92], ["Rh", -5.34, 11.28, 1.06], ["Rh", -10.9, 5.95, -1.1], ["Rh", -13.56, 7.76, -4.24], ["Rh", -8.14, -4.5, -1.69], ["Rh", -10.87, -6.2, -4.77]]}, "notes_on_the_results": {"doubts": ["The perfect crystal should give zero, but gives 27 µΩ·cm in r²SCAN, 32 µΩ·cm in PBEsol and 32 µΩ·cm in LDA, as the fit can take low transitions between a crystal's own bands for scattering. But these cells' spectrum in PBEsol is flat on average up to 0.3 eV, and each method's value is within 10% of what its lowest 0.05 eV gives with no fit, so the fit probably doesn't err so here.", "The perfect crystal has few or slow carriers, which so few k-points sample poorly, so with few or weak defects the value may be off severalfold.", "A cell changed its shape by 13%, which a film's surroundings might not allow. So it may no longer have the named structure."]}, "run_times": ["relaxations with the learned potential PET-MAD, and not DFT, 4 runs (200 atoms): 24 to 687 s each on 4 vCPUs (Intel Xeon).", "PBEsol relaxation, in VASP, 6 runs (200 atoms): 1,104 to 4,255 s each on 32 vCPUs (AMD EPYC, Intel Xeon).", "r²SCAN single point with optical matrix elements, in VASP, 6 runs (200 atoms): 1,760 to 3,187 s each on 32 vCPUs (AMD EPYC, Intel Xeon).", "PBEsol single point with optical matrix elements, in VASP, 6 runs (200 atoms): 848 to 1,851 s each on 32 vCPUs (AMD EPYC, Intel Xeon).", "LDA single point with optical matrix elements, in VASP, 6 runs (200 atoms): 1,350 to 2,140 s each on 32 vCPUs (AMD EPYC, Intel Xeon)."]}